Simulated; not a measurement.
{"material": "amorphous Hf₃₃Al₂₅La₂₃Ti₁₉ oxide", "nominal_atomic_percent": {"Al": 9.06, "Hf": 11.96, "La": 8.33, "O": 63.77, "Ti": 6.88}, "how_its_cells_were_made": "The learned potential PET-MAD-S 1.6 cooled 6 melts of about 101 atoms (starting temperature 4100 to 4500 K) at 91 to 98 K/ps, with its pressure corrected to DFT's, to 45% of their starting temperature, and then to 300 K in a few ps. VASP, in r²SCAN+rVV10 without spin, then relaxed each glass's atoms and volume at 0 K. Springs kept the hot anions from pairing. So fast a quench leaves more disorder than a real glass has, and the composition may really crystallise or unmix.", "cell": "Number 1 of 6. One cell's values scatter about the glass's.", "atoms_in_the_cell": {"Al": 9, "Hf": 12, "La": 9, "O": 65, "Ti": 7}, "structure": {"method": "A learned potential's quench, last relaxed in r²SCAN+rVV10 by our DFT code.", "cubic_cell_side_angstrom": 11.007, "positions_angstrom": {"Al": [[5.18, 8.43, 1.29], [9.77, 7.07, 3.53], [9.2, 4.65, 2.07], [7.04, 7.1, 3.41], [8.23, 1.68, 0.99], [1.59, 3.95, 7.21], [1.73, 10.78, 10.23], [6.17, 9.43, 9.77], [8.75, 5.53, 9.55]], "Hf": [[8.16, 7.82, 0.33], [3.61, 2.29, 2.67], [5.31, 6.71, 8.88], [9.36, 10.0, 3.14], [4.76, 3.12, 6.23], [7.36, 9.24, 5.58], [4.72, 10.58, 4.02], [2.66, 2.67, 9.69], [4.8, 0.85, 0.05], [6.8, 1.4, 7.99], [10.13, 2.58, 9.5], [10.98, 2.1, 4.62]], "La": [[0.45, 1.5, 1.45], [7.37, 1.96, 3.93], [4.14, 7.34, 5.37], [0.85, 9.52, 5.46], [1.97, 8.42, 2.12], [6.44, 4.01, 10.95], [7.41, 5.46, 6.52], [1.32, 5.09, 3.87], [3.9, 10.36, 7.55]], "O": [[10.35, 6.3, 5.08], [9.4, 7.23, 9.71], [5.89, 0.13, 9.22], [0.78, 3.32, 8.59], [2.55, 8.38, 6.96], [1.67, 9.37, 9.21], [8.92, 1.68, 8.12], [8.02, 3.3, 1.77], [10.9, 8.54, 3.49], [9.56, 1.37, 10.96], [3.17, 3.26, 7.53], [9.33, 8.96, 1.42], [3.71, 7.58, 0.77], [1.1, 6.77, 10.45], [3.25, 0.47, 9.63], [7.98, 9.36, 9.81], [7.1, 5.76, 8.89], [5.28, 9.48, 5.72], [2.17, 7.26, 4.2], [7.49, 11.0, 6.8], [8.34, 5.86, 3.21], [2.98, 2.02, 0.75], [5.05, 1.27, 6.89], [2.93, 10.48, 4.95], [4.95, 3.67, 2.07], [10.24, 3.48, 3.23], [10.7, 3.86, 0.37], [10.61, 5.99, 2.18], [5.11, 5.85, 7.03], [9.34, 10.11, 5.32], [5.25, 9.89, 0.26], [1.52, 10.4, 0.91], [4.71, 2.63, 9.87], [9.11, 1.91, 5.36], [2.14, 5.68, 1.65], [4.74, 1.89, 4.41], [1.47, 5.73, 7.2], [8.42, 8.27, 3.92], [4.36, 8.99, 2.87], [4.57, 0.62, 2.18], [0.95, 1.36, 10.04], [1.75, 2.5, 3.33], [8.67, 0.74, 2.36], [6.48, 3.29, 7.27], [5.36, 6.34, 3.18], [6.34, 4.05, 4.8], [8.17, 8.1, 7.16], [0.01, 0.28, 3.51], [5.31, 8.67, 8.37], [10.05, 10.21, 8.0], [3.68, 4.46, 4.66], [6.64, 1.61, 0.34], [2.22, 4.41, 10.55], [6.86, 10.61, 4.03], [9.54, 5.31, 7.83], [6.59, 7.29, 5.15], [0.28, 0.8, 6.23], [4.75, 5.46, 10.43], [0.8, 3.61, 5.7], [6.79, 8.01, 1.92], [8.45, 5.74, 0.46], [6.2, 7.73, 10.56], [8.56, 3.76, 9.75], [10.95, 7.84, 7.58], [3.24, 6.88, 9.09]], "Ti": [[10.76, 6.2, 6.85], [9.51, 0.45, 6.74], [9.18, 8.69, 8.5], [5.14, 4.67, 3.59], [3.12, 6.09, 10.85], [1.72, 7.75, 8.47], [0.65, 5.41, 0.57]]}}, "density": {"method": "The volume that VASP's r²SCAN+rVV10 gave after the learned potential's quench.", "known_error": "It was 4% from the measured density (root mean square) in 45 oxide glasses and dense films.", "g_per_cm3": 6.24}, "thermal_conductivity": {"method": "Calculated by the harmonic theory of Allen and Feldman, in r²SCAN+rVV10 without spin, by our plane-wave PAW DFT code. That relaxed the cell's atoms again at its volume, to 0.003 eV/Å, and found its force constants by perturbation theory, at 500 eV and Γ. They were interpolated to 4×4×4 wavevectors, with the long-ranged forces of the Born charges. A mode's diffusivity sums its couplings to the others by the heat flux, and we gave that sum's delta function a Gaussian's standard deviation of 1.1 meV, which is four spacings of the lower half of the modes. The modes have Bose–Einstein statistics, and the structure is frozen at every temperature. Anharmonicity, the long free paths of sound waves, any electrons' heat and a film's interfaces are left out.", "known_error": "It usually reads low, and it failed its check on films. For about 55 bulk oxide glasses at room temperature, it gave a median 0.8 of the measured value, and 0.65 to 1.1 for eight in ten. About a quarter of those were measured as diffusivities, which we multiplied by our own heat capacities. For 19 oxide and nitride films the median was 0.8 too, but that range was 0.5 to 1.6, and it predicted the changes between one laboratory's films no better than assuming none. In–Zn and In–Ga–Zn oxides read 0.45 to 0.75, and no oxide of Hf or Zr could be checked. Other temperatures are nearly unchecked, and the cold values can be much lower still, as Si₃N₄'s was at 100 K.", "at_300_k_w_per_m_k": 0.816, "along_x_y_and_z_at_300_k_w_per_m_k": [0.804, 0.812, 0.831], "by_temperature_w_per_m_k": {"100 K": 0.396, "150 K": 0.551, "200 K": 0.668, "250 K": 0.754, "300 K": 0.816, "400 K": 0.895, "500 K": 0.939, "600 K": 0.966}}, "dielectric_response": {"method": "Perturbation theory in r²SCAN+rVV10 by our DFT code, on a shifted 2×2×2 mesh, with the ions' part from the harmonic modes at Γ. One soft mode can dominate that part in a cell.", "known_error": "These weren't themselves checked against measurements. In 356 oxide cells both constants were a median 2% above those of a method in VASP, whose static constant erred by about 25% against measured oxides. That one was 1.6 to 1.8 times too high for five of nine films with much La or Zr, and only 0.4 to 0.6 of the four highest measured constants, those of Nb₂O₅, SrTa₂O₆, LaLuO₃ and a bismuth borate.", "electronic_dielectric_constant": 4.04, "static_dielectric_constant": 19.9, "mean_born_charges_e": {"Al": 3.05, "Hf": 4.82, "La": 4.17, "O": -2.35, "Ti": 4.3}}, "run_times": ["r²SCAN+rVV10 relaxation, perturbation theory with a field and Allen–Feldman sums in our DFT code (102 atoms): 572 s on 16 vCPUs (AMD EPYC)."]}